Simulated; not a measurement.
{"formula": "Lu1.75Gd0.25O3", "space_group": "Ia-3", "property": "random alloy", "of": {"alloy": "(Lu1-xGdx)2O3", "x": 0.125}, "method": {"name": "r²SCAN on a special quasirandom cell of 40 atoms, at 0 K and without the entropy of mixing; the gap is HSE06's without spin–orbit coupling, from that cell's highest filled level to its lowest empty one", "program": "The DFT code, and icet 4.0 for the arrangement"}, "notes": ["The gap is that of one small arrangement, whose outermost levels may lie on a few atoms, so it can differ in a larger cell.", "r²SCAN can choose the wrong magnetic order for an end member, or give one to a crystal that really has none.", "The cell holds only 2 Gd atoms, so it is a rough stand-in for a random alloy.", "The distances are means over each shared site's 6 nearest atoms.", "Gd could take 2 kinds of site, and which it prefers wasn't sought."], "structure": {"cell": {"a": 10.413}, "sites": [[{"Lu": 0.875, "Gd": 0.125}, "8a", 0, 0, 0], [{"Lu": 0.875, "Gd": 0.125}, "24d", 0.2826, 0, 0.25], ["O", "48e", 0.0983, 0.1422, 0.63]], "relaxed_in": "r²SCAN", "starting_structure": "one between the relaxed Lu2O3 and Gd2O3, both begun in the structure of Lu2O3, which is a calculated one from the Materials Project"}, "values": {"band_gap_eV": 5.32, "mixing_energy_meV_per_atom": 4.2, "interaction_parameter_eV_per_shared_site": 0.096, "formation_energy_eV_per_atom": -3.838, "net_spin_moment_μB_per_atom": 0.0, "mean_sizes_of_spin_moments_in_atomic_spheres_μB": {"Gd": 6.84}, "density_g_per_cm3": 9.26, "volume_Å3_per_atom": 14.11, "volume_above_vegards_law_percent": 0.0, "mean_nearest_neighbour_distances_Å": {"Lu–O": 2.24, "Gd–O": 2.3}}, "ground_state": {"method": "r²SCAN", "program": "dft", "energy_above_hull_meV_per_atom": 4}, "notes_on_the_results": {"notes": ["The cell's spins were started in the ferrimagnetic order that was found for Gd2O3. No other start was tried, so a lower state may exist, and a real alloy's spins may be disordered. The mixing energy is taken from each end member's own lowest state, which for Lu2O3 has no moments.", "The structure is the supercell's average, in Lu2O3's symmetry, and the atoms lie up to 0.09 Å from its sites. A learned potential took the relaxation's first steps, and DFT finished it.", "The formation energy is relative to hcp Lu (ferromagnetic in r²SCAN, unlike the real metal; the moments lower it by about 25 meV per atom), ferromagnetic hcp Gd and O₂ molecules.", "Another structure of this formula, one built by analogy with a form of DyY₇O₁₂, in space group I2_12_12_1, is level with the crystal, and has nearly the same volume."], "on_the_method": {"known_error": "In our tests on crystals other than halides to which it gave 4 to 6 eV, HSE06 missed 14 measured band gaps by 0.4 eV on average, nearly always too narrow, and 28 edges of absorption by as much, either way."}}, "run_times": {"this_property": ["The learned potential PET-MAD, first guess at the structure, which DFT may not use (40 atoms): 12 s on 4 vCPUs (Intel Xeon).", "r²SCAN single point, 2 runs (40 atoms, spin-polarised): 59 s (16 k-points, light settings) and 63 s (3×3×3 k-mesh) on 4 vCPUs (AMD EPYC).", "r²SCAN single point, 60 runs: from 15 s (40 atoms, 5×5×5 k-mesh) to 11 min (40 atoms, 80 k-points, spin-polarised) on 16 vCPUs, summing to 1.9 h.", "r²SCAN relaxation, 3 runs (40 atoms, 3×3×3 k-mesh): from 47 s (5 steps) to 5.8 min (spin-polarised, 5 steps) on 16 vCPUs (AMD EPYC), summing to 8.8 min.", "r²SCAN single point with band energies, 5 runs (40 atoms): from 21 s (3×3×3 k-mesh, bands at 25 k-points) to 19 min (80 k-points, bands at 102 k-points, spin-polarised) on 16 vCPUs, summing to 33 min.", "r²SCAN single point with band energies (40 atoms, 3×3×3 k-mesh, bands at 2 k-points): 42 s on 4 vCPUs (Intel Xeon).", "The learned potential PET-OMat, first guess at the structure, which DFT may not use (40 atoms): 8 s on 4 vCPUs (Intel Xeon).", "The learned potential PET-OMat, relaxations of the shaken end members, with the choice of their supercell (40 atoms): 16 s on 4 vCPUs (Intel Xeon).", "icet and the learned potential PET-OMat, search for a special quasirandom structure, and its relaxation to start DFT from (40 atoms): 25 s on 4 vCPUs (Intel Xeon).", "HSE06 single point (40 atoms, 12 k-points, spin-polarised): 8.7 min on 32 vCPUs (AMD EPYC).", "Together these used 47 vCPU-hours.", "Its runs, timed or not, include those on its pure end members."]}}